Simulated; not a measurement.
{"formula": "HfZrTiNi3PdAs4", "space_group": "Pm", "property": "band gap", "method": {"name": "HSE06, without phonons or spin–orbit coupling, but for the values that name the coupling", "program": "dft", "known_error": "In our tests HSE06 closed several narrow gaps, of up to 0.3 eV, and an optical one of 0.75 eV. A zero can also be false where the real crystal has a lower symmetry."}, "values": {"band_gap_eV": 0.0, "band_gap_with_spin_orbit_eV": 0.0}, "structure": {"cell": {"a": 6.349, "b": 3.775, "c": 7.299, "beta": 90.77}, "sites": [["Hf", "1a", 0, 0, 0], ["Zr", "1b", 0.0663, 0.5, 0.3736], ["Ti", "1b", 0.5582, 0.5, 0.5093], ["Ni", "1a", 0.3796, 0, 0.2507], ["Ni", "1b", 0.1612, 0.5, 0.7521], ["Ni", "1b", 0.6675, 0.5, 0.1321], ["Pd", "1a", 0.8928, 0, 0.6297], ["As", "1a", 0.3001, 0, 0.5844], ["As", "1a", 0.7534, 0, 0.3058], ["As", "1b", 0.3015, 0.5, 0.0573], ["As", "1b", 0.7435, 0.5, 0.8205]], "relaxed_in": "r²SCAN", "starting_structure": "a calculated one from the Open Quantum Materials Database"}, "ground_state": {"method": "r²SCAN", "program": "dft", "energy_above_hull_meV_per_atom": 36, "band_gap_eV": 0.0, "band_gap_with_spin_orbit_eV": 0.0, "magnetic_order": "none"}, "notes_on_the_results": {"notes": ["The valence and conduction bands overlap, by at least 0.37 eV.", "When HSE06 is made self-consistent with spin–orbit coupling, any gap is still under 0.05 eV."]}, "run_times": {"this_property": ["HSE06 single point with band energies (11 atoms, 105 k-points, bands at 15 k-points): 37 s on 16 vCPUs (AMD EPYC).", "HSE06+SOC single point with band energies (11 atoms, 105 k-points, bands at 4 k-points): 10 min on 32 vCPUs (Intel Xeon).", "Together these used 5.5 vCPU-hours."]}}